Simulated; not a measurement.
{"formula": "Na4MgSi2Se6", "space_group": "C2", "property": "Seebeck coefficient against doping and temperature", "of": {"carriers": "electrons"}, "method": {"name": "Boltzmann equation at a constant relaxation time, on HSE06's bands with spin–orbit coupling, as our own script fitted them to its levels and r²SCAN's", "program": "The DFT code and BoltzTraP2 26.3.1", "known_error": "In our only tests with gaps over 1 eV in r²SCAN, on three oxides and TiCoSb, whose gaps reach 2.2 eV, it fell short of all 14 measured coefficients, typically by a third."}, "notes": ["BoltzTraP2 interpolated the bands from 502 k-points that symmetry leaves distinct, and misses further points near the edges by about 1 meV.", "Each mass is that of one parabolic band with as many electrons and the same conductivity or Seebeck coefficient.", "The values without an axis are for grains of all orientations side by side. In so low a symmetry the axes are the conductivity's principal ones, which are found anew at each doping and temperature.", "While one sign of carrier conducts, the coefficient depends on how the relaxation time changes with energy, and not on its length. The second set of values has scattering in proportion to the density of states, which in doped crystals missed measurements by more, nearly always falling short, and sometimes had the wrong sign.", "The highest power factor is sought among the dopings of 10¹⁷ to 10²¹ per cm³ that give the coefficient the carriers' own sign, and leave the Fermi level within 0.5 eV of the gap.", "Doping only moves the Fermi level in the static crystal's bands, which is crude at 10²¹ per cm³. Phonon drag and polarons are left out, and whether the crystal can be so doped or so heated isn't calculated.", "The remaining notes are on the crystal's structure and ground state.", "The gap in r²SCAN is typically 20 to 30% too narrow, by our tests."], "structure": {"cell": {"a": 7.655, "b": 11.856, "c": 7.052, "beta": 106.79}, "sites": [["Na", "2a", 0, 0, 0], ["Na", "2a", 0, 0.3125, 0], ["Na", "2a", 0, 0.6369, 0], ["Na", "2b", 0, 0.4664, 0.5], ["Mg", "2b", 0, 0.8257, 0.5], ["Si", "4c", 0.1584, 0.1507, 0.5543], ["Se", "4c", 0.2298, 0.9856, 0.7305], ["Se", "4c", 0.2313, 0.8041, 0.2553], ["Se", "4c", 0.2355, 0.6598, 0.7153]], "relaxed_in": "r²SCAN", "starting_structure": "a calculated one from the Materials Project"}, "values": {"net_doping_per_cm3": [1e+18, 1e+19, 1e+20, 1e+21], "seebeck_coefficient_microvolt_per_K": {"300 K": [-568, -371, -187, -54], "600 K": [-662, -464, -270, -96], "900 K": [-709, -510, -314, -127]}, "seebeck_coefficient_with_scattering_by_density_of_states_microvolt_per_K": {"300 K": [-494, -299, -125, -23], "600 K": [-594, -396, -205, -50], "900 K": [-649, -451, -255, -79]}, "seebeck_coefficient_by_axis_microvolt_per_K": {"best conducting": {"300 K": [-566, -369, -182, -53], "600 K": [-657, -459, -265, -98], "900 K": [-708, -509, -313, -130]}, "second": {"300 K": [-563, -367, -188, -56], "600 K": [-663, -466, -272, -95], "900 K": [-708, -510, -313, -124]}, "third": {"300 K": [-589, -391, -202, -54], "600 K": [-673, -475, -279, -91], "900 K": [-712, -514, -316, -122]}}, "conductivity_over_relaxation_time_1e18_per_ohm_m_s": {"300 K": [0.044, 0.44, 4.3, 34], "600 K": [0.038, 0.38, 3.7, 29], "900 K": [0.031, 0.31, 3.0, 25]}, "conductivity_over_relaxation_time_by_axis_1e18_per_ohm_m_s": {"best conducting": {"300 K": [0.071, 0.71, 7.0, 49], "600 K": [0.059, 0.59, 5.7, 44], "900 K": [0.048, 0.48, 4.7, 38]}, "second": {"300 K": [0.042, 0.42, 4.1, 34], "600 K": [0.036, 0.36, 3.5, 29], "900 K": [0.03, 0.3, 2.9, 24]}, "third": {"300 K": [0.019, 0.19, 1.9, 18], "600 K": [0.018, 0.18, 1.8, 15], "900 K": [0.015, 0.15, 1.5, 13]}}, "fermi_level_above_the_conduction_band_bottom_eV": {"300 K": [-0.1, -0.04, 0.03, 0.17], "600 K": [-0.27, -0.15, -0.02, 0.15], "900 K": [-0.46, -0.28, -0.1, 0.12]}, "conductivity_mass_in_electron_masses": {"300 K": [0.64, 0.64, 0.65, 0.84], "600 K": [0.75, 0.75, 0.77, 0.96], "900 K": [0.91, 0.91, 0.93, 1.1]}, "seebeck_mass_in_electron_masses": {"300 K": [1.8, 1.8, 1.8, 1.8], "600 K": [1.8, 1.8, 1.8, 1.7], "900 K": [1.8, 1.8, 1.8, 1.6]}, "highest_power_factor_over_relaxation_time_1e10_W_per_m_K2_s": {"300 K": 17, "600 K": 35, "900 K": 45}, "doping_at_that_power_factor_per_cm3": {"300 K": 2e+20, "600 K": 4e+20, "900 K": 5e+20}, "seebeck_coefficient_at_that_power_factor_microvolt_per_K": {"300 K": -128, "600 K": -164, "900 K": -180}, "gap_of_these_bands_eV": 3.7}, "ground_state": {"method": "r²SCAN", "program": "dft", "energy_above_hull_meV_per_atom": 0, "magnetic_order": "none"}, "notes_on_the_results": {"notes": ["The bands are r²SCAN's, corrected by a fit to HSE06's own levels at 38 k-points. Near the edges the fit misses a point that is left out of it by about 4 meV, on average.", "The bands have a gap of 3.70 eV, against a gap of 3.25 eV in r²SCAN with spin–orbit coupling.", "Within 0.3 eV of their bottom, the conduction bands have minima at the zone-boundary point k = (0, 0, 0.5) (one valley), at a point near k = (0.33, 0, 0.03) (2 valleys, 0.01 eV higher), at Γ (one valley, in one spin–orbit branch, 0.04 eV higher), at a point near k = (0.33, 1, −0.33) (2 valleys, in one spin–orbit branch, 0.09 eV higher) and further off at other points. Here k is in the reciprocal axes of the conventional cell. Valleys with a barrier of under 15 meV between them count as one. Where the coupling parts the spins, a valley that is named for a point may lie beside it."]}, "run_times": {"this_property": ["r²SCAN+SOC single point with band energies, 9 runs (13 atoms, 30 k-points): from 16 s (bands at 8 k-points) to 2.0 min (bands at 86 k-points) on 16 vCPUs (Intel Xeon), summing to 10 min.", "Gaussian-process model of a hybrid's correction to the bands, 3 runs: 3 s each on 4 vCPUs (AMD EPYC), summing to 9 s.", "HSE06+SOC single point with band energies, 3 runs (13 atoms, 18 k-points, light settings): from 2.6 min (bands at 9 k-points) to 2.7 min (bands at 12 k-points) on 32 vCPUs (Intel Xeon), summing to 7.8 min.", "BoltzTraP2, band interpolation and Boltzmann transport (13 atoms, 26 bands, 502 irreducible k-points): 6 s on 4 vCPUs (AMD EPYC).", "BoltzTraP2, band interpolation and search for valleys (13 atoms, 26 bands, 502 irreducible k-points): 3 s on 4 vCPUs (AMD EPYC).", "Together these used 7.0 vCPU-hours."]}}